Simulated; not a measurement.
{"series": "A free film of non-polar orthorhombic (Pbcn) ZrO2 with (110) faces, 4 layers of cations thick, at its crystal's own lattice, with n × (H2O taken up) on each face of the cell", "what_changes": "the number n", "about": "These values are gathered from the members' own records, and the series may have further members that aren't given here. A pair of members is compared in the methods that have both. The methods disagree on it if two put it in opposite orders, each by more than any stated margin, and it's otherwise too close to tell if one is within that margin. Signs are counted likewise. A percentage is null where the mean size is within the margin. Agreement between methods doesn't show that they're right.", "quantities": [{"quantity": "the mean surface energy of its two faces, against free H2O at 0 K, in J/m²", "methods_and_checks": ["Single points, in VASP unless another code is named, on r²SCAN+rVV10 structures that the learned potential PET-MAD searched, at 0 K with static nuclei. One-shot HSE06 is HSE06's energy and levels on r²SCAN+rVV10's orbitals, without self-consistency. r²SCAN+rVV10's adsorption energies of water, with no vibrations, against 10 heats measured on oxides' powders: 39% off on average (our mark is 25%), and 10 are too large in size; the changes between them are 59% off (mark 50%), and 26 of 33 go the right way. This missed our marks. r²SCAN+rVV10's adsorption energies of water and ammonia, with no vibrations, against 6 from thermal desorption off single faces of TiO2 and MgO: 24% off on average (our mark is 25%), and 5 are too large in size; the changes between them are 40% off (mark 50%), and 6 of 6 go the right way. This met our marks. r²SCAN+rVV10's surface energies with water, against 7 measured on powders: 62% off on average (our mark is 25%), and 0 are too large in size; the changes between them are 92% off (mark 50%), and 13 of 17 go the right way. This missed our marks. A search with twice the effort, from another seed, found a lower form, by over 0.02 J/m², in 3 of 34 films with an ending or moved ions that keep their phase. The largest gain was 0.09 J/m², or 8% of their mean surface energy. The records give the forms so found, but a film with no such start may have missed as much."], "members": [{"member": "n = 2", "note": "A film that we count as having left this phase is 0.10 J/m² lower in r²SCAN+rVV10. ZrO2's free Pbcn crystal isn't quite a minimum in r²SCAN+rVV10. The bare film that its change counts from is only metastable, 0.07 J/m² over one that has left the phase, in r²SCAN+rVV10.", "r²SCAN+rVV10": 0.05, "r²SCAN": -0.013, "PBEsol": -0.044, "LDA": -0.167, "one-shot HSE06": 0.083}, {"member": "n = 3", "note": "A film that we count as having left this phase is 0.19 J/m² lower in r²SCAN+rVV10. ZrO2's free Pbcn crystal isn't quite a minimum in r²SCAN+rVV10. Any faces with which it leaves its phase are passed over, so its faces needn't be those that it has at other thicknesses. The bare film that its change counts from is only metastable, 0.07 J/m² over one that has left the phase, in r²SCAN+rVV10. Some of its molecules are on no cation, and its levels depend on how those are turned, so they aren't compared.", "r²SCAN+rVV10": -0.313, "r²SCAN": -0.332, "PBEsol": -0.391, "LDA": -0.644, "one-shot HSE06": -0.194}], "agreement": {"margin": 0.02, "all methods": {"on_each_member's_sign": {"agree": 1, "disagree": 1}, "on_each_pair's_order": {"agree": 1, "disagree": 0}}, "r²SCAN against r²SCAN+rVV10": {"on_each_member's_sign": {"agree": 1, "disagree": 0, "too_close_to_tell": 1}, "on_each_pair's_order": {"agree": 1, "disagree": 0}, "mean_difference": -0.041, "mean_absolute_difference_as_percent_of_the_mean_size": 22.6, "mean_absolute_difference_in_changes_between_members_as_percent_of_their_mean_size": 12.1}, "PBEsol against r²SCAN+rVV10": {"on_each_member's_sign": {"agree": 1, "disagree": 1}, "on_each_pair's_order": {"agree": 1, "disagree": 0}, "mean_difference": -0.086, "mean_absolute_difference_as_percent_of_the_mean_size": 47.4, "mean_absolute_difference_in_changes_between_members_as_percent_of_their_mean_size": 4.4}, "LDA against r²SCAN+rVV10": {"on_each_member's_sign": {"agree": 1, "disagree": 1}, "on_each_pair's_order": {"agree": 1, "disagree": 0}, "mean_difference": -0.274, "mean_absolute_difference_as_percent_of_the_mean_size": 151.0, "mean_absolute_difference_in_changes_between_members_as_percent_of_their_mean_size": 31.4}, "one-shot HSE06 against r²SCAN+rVV10": {"on_each_member's_sign": {"agree": 2, "disagree": 0}, "on_each_pair's_order": {"agree": 1, "disagree": 0}, "mean_difference": 0.076, "mean_absolute_difference_as_percent_of_the_mean_size": 41.9, "mean_absolute_difference_in_changes_between_members_as_percent_of_their_mean_size": 23.7}}}, {"quantity": "the film's energy over the compound's usual crystal, against free H2O at 0 K, in meV per cation", "methods_and_checks": ["Single points, in VASP unless another code is named, on r²SCAN+rVV10 structures that the learned potential PET-MAD searched, at 0 K with static nuclei. One-shot HSE06 is HSE06's energy and levels on r²SCAN+rVV10's orbitals, without self-consistency. r²SCAN+rVV10's adsorption energies of water, with no vibrations, against 10 heats measured on oxides' powders: 39% off on average (our mark is 25%), and 10 are too large in size; the changes between them are 59% off (mark 50%), and 26 of 33 go the right way. This missed our marks. r²SCAN+rVV10's adsorption energies of water and ammonia, with no vibrations, against 6 from thermal desorption off single faces of TiO2 and MgO: 24% off on average (our mark is 25%), and 5 are too large in size; the changes between them are 40% off (mark 50%), and 6 of 6 go the right way. This met our marks. r²SCAN+rVV10's surface energies with water, against 7 measured on powders: 62% off on average (our mark is 25%), and 0 are too large in size; the changes between them are 92% off (mark 50%), and 13 of 17 go the right way. This missed our marks. A search with twice the effort, from another seed, found a lower form, by over 0.02 J/m², in 3 of 34 films with an ending or moved ions that keep their phase. The largest gain was 0.09 J/m², or 8% of their mean surface energy. The records give the forms so found, but a film with no such start may have missed as much."], "members": [{"member": "n = 2", "note": "A film that we count as having left this phase is 0.10 J/m² lower in r²SCAN+rVV10. ZrO2's free Pbcn crystal isn't quite a minimum in r²SCAN+rVV10. The bare film that its change counts from is only metastable, 0.07 J/m² over one that has left the phase, in r²SCAN+rVV10.", "r²SCAN+rVV10": 157.8, "r²SCAN": 122.1, "PBEsol": 146.2, "LDA": 147.2, "one-shot HSE06": 134.0}, {"member": "n = 3", "note": "A film that we count as having left this phase is 0.19 J/m² lower in r²SCAN+rVV10. ZrO2's free Pbcn crystal isn't quite a minimum in r²SCAN+rVV10. Any faces with which it leaves its phase are passed over, so its faces needn't be those that it has at other thicknesses. The bare film that its change counts from is only metastable, 0.07 J/m² over one that has left the phase, in r²SCAN+rVV10. Some of its molecules are on no cation, and its levels depend on how those are turned, so they aren't compared.", "r²SCAN+rVV10": 47.1, "r²SCAN": 24.7, "PBEsol": 40.3, "LDA": 1.8, "one-shot HSE06": 49.5}], "agreement": {"margin": 3.0, "all methods": {"on_each_member's_sign": {"agree": 1, "disagree": 0, "too_close_to_tell": 1}, "on_each_pair's_order": {"agree": 1, "disagree": 0}}, "r²SCAN against r²SCAN+rVV10": {"on_each_member's_sign": {"agree": 2, "disagree": 0}, "on_each_pair's_order": {"agree": 1, "disagree": 0}, "mean_difference": -29.1, "mean_absolute_difference_as_percent_of_the_mean_size": 28.4, "mean_absolute_difference_in_changes_between_members_as_percent_of_their_mean_size": 12.0}, "PBEsol against r²SCAN+rVV10": {"on_each_member's_sign": {"agree": 2, "disagree": 0}, "on_each_pair's_order": {"agree": 1, "disagree": 0}, "mean_difference": -9.2, "mean_absolute_difference_as_percent_of_the_mean_size": 9.0, "mean_absolute_difference_in_changes_between_members_as_percent_of_their_mean_size": 4.3}, "LDA against r²SCAN+rVV10": {"on_each_member's_sign": {"agree": 1, "disagree": 0, "too_close_to_tell": 1}, "on_each_pair's_order": {"agree": 1, "disagree": 0}, "mean_difference": -28.0, "mean_absolute_difference_as_percent_of_the_mean_size": 27.3, "mean_absolute_difference_in_changes_between_members_as_percent_of_their_mean_size": 31.3}, "one-shot HSE06 against r²SCAN+rVV10": {"on_each_member's_sign": {"agree": 2, "disagree": 0}, "on_each_pair's_order": {"agree": 1, "disagree": 0}, "mean_difference": -10.7, "mean_absolute_difference_as_percent_of_the_mean_size": 12.8, "mean_absolute_difference_in_changes_between_members_as_percent_of_their_mean_size": 23.7}}}, {"quantity": "the energy of the change from the bare film, against free H2O at 0 K, in eV for each (H2O taken up)", "methods_and_checks": ["Single points, in VASP unless another code is named, on r²SCAN+rVV10 structures that the learned potential PET-MAD searched, at 0 K with static nuclei. One-shot HSE06 is HSE06's energy and levels on r²SCAN+rVV10's orbitals, without self-consistency. r²SCAN+rVV10's adsorption energies of water, with no vibrations, against 10 heats measured on oxides' powders: 39% off on average (our mark is 25%), and 10 are too large in size; the changes between them are 59% off (mark 50%), and 26 of 33 go the right way. This missed our marks. r²SCAN+rVV10's adsorption energies of water and ammonia, with no vibrations, against 6 from thermal desorption off single faces of TiO2 and MgO: 24% off on average (our mark is 25%), and 5 are too large in size; the changes between them are 40% off (mark 50%), and 6 of 6 go the right way. This met our marks. r²SCAN+rVV10's surface energies with water, against 7 measured on powders: 62% off on average (our mark is 25%), and 0 are too large in size; the changes between them are 92% off (mark 50%), and 13 of 17 go the right way. This missed our marks. A search with twice the effort, from another seed, found a lower form, by over 0.02 J/m², in 3 of 34 films with an ending or moved ions that keep their phase. The largest gain was 0.09 J/m², or 8% of their mean surface energy. The records give the forms so found, but a film with no such start may have missed as much."], "members": [{"member": "n = 2", "note": "A film that we count as having left this phase is 0.10 J/m² lower in r²SCAN+rVV10. ZrO2's free Pbcn crystal isn't quite a minimum in r²SCAN+rVV10. The bare film that its change counts from is only metastable, 0.07 J/m² over one that has left the phase, in r²SCAN+rVV10.", "r²SCAN+rVV10": -1.961, "r²SCAN": -1.824, "PBEsol": -1.669, "LDA": -1.983, "one-shot HSE06": -1.653}, {"member": "n = 3", "note": "A film that we count as having left this phase is 0.19 J/m² lower in r²SCAN+rVV10. ZrO2's free Pbcn crystal isn't quite a minimum in r²SCAN+rVV10. Any faces with which it leaves its phase are passed over, so its faces needn't be those that it has at other thicknesses. The bare film that its change counts from is only metastable, 0.07 J/m² over one that has left the phase, in r²SCAN+rVV10. Some of its molecules are on no cation, and its levels depend on how those are turned, so they aren't compared.", "r²SCAN+rVV10": -1.603, "r²SCAN": -1.476, "PBEsol": -1.395, "LDA": -1.71, "one-shot HSE06": -1.327}], "agreement": {"margin": 0.03, "all methods": {"on_each_member's_sign": {"agree": 2, "disagree": 0}, "on_each_pair's_order": {"agree": 1, "disagree": 0}}, "r²SCAN against r²SCAN+rVV10": {"on_each_member's_sign": {"agree": 2, "disagree": 0}, "on_each_pair's_order": {"agree": 1, "disagree": 0}, "mean_difference": 0.132, "mean_absolute_difference_as_percent_of_the_mean_size": 7.4, "mean_absolute_difference_in_changes_between_members_as_percent_of_their_mean_size": 2.8}, "PBEsol against r²SCAN+rVV10": {"on_each_member's_sign": {"agree": 2, "disagree": 0}, "on_each_pair's_order": {"agree": 1, "disagree": 0}, "mean_difference": 0.25, "mean_absolute_difference_as_percent_of_the_mean_size": 14.0, "mean_absolute_difference_in_changes_between_members_as_percent_of_their_mean_size": 23.5}, "LDA against r²SCAN+rVV10": {"on_each_member's_sign": {"agree": 2, "disagree": 0}, "on_each_pair's_order": {"agree": 1, "disagree": 0}, "mean_difference": -0.0645, "mean_absolute_difference_as_percent_of_the_mean_size": 3.6, "mean_absolute_difference_in_changes_between_members_as_percent_of_their_mean_size": 23.7}, "one-shot HSE06 against r²SCAN+rVV10": {"on_each_member's_sign": {"agree": 2, "disagree": 0}, "on_each_pair's_order": {"agree": 1, "disagree": 0}, "mean_difference": 0.292, "mean_absolute_difference_as_percent_of_the_mean_size": 16.4, "mean_absolute_difference_in_changes_between_members_as_percent_of_their_mean_size": 8.9}}}, {"quantity": "the mean surface stress, in N/m", "methods_and_checks": ["Single points, in VASP unless another code is named, on r²SCAN+rVV10 structures that the learned potential PET-MAD searched, at 0 K with static nuclei. One-shot HSE06 is HSE06's energy and levels on r²SCAN+rVV10's orbitals, without self-consistency. It hasn't been checked against measurements. A search with twice the effort, from another seed, found a lower form, by over 0.02 J/m², in 3 of 34 films with an ending or moved ions that keep their phase. The largest gain was 0.09 J/m², or 8% of their mean surface energy. The records give the forms so found, but a film with no such start may have missed as much."], "members": [{"member": "n = 2", "note": "A film that we count as having left this phase is 0.10 J/m² lower in r²SCAN+rVV10. ZrO2's free Pbcn crystal isn't quite a minimum in r²SCAN+rVV10. The bare film that its change counts from is only metastable, 0.07 J/m² over one that has left the phase, in r²SCAN+rVV10.", "r²SCAN+rVV10": 3.71}, {"member": "n = 3", "note": "A film that we count as having left this phase is 0.19 J/m² lower in r²SCAN+rVV10. ZrO2's free Pbcn crystal isn't quite a minimum in r²SCAN+rVV10. Any faces with which it leaves its phase are passed over, so its faces needn't be those that it has at other thicknesses. The bare film that its change counts from is only metastable, 0.07 J/m² over one that has left the phase, in r²SCAN+rVV10. Some of its molecules are on no cation, and its levels depend on how those are turned, so they aren't compared.", "r²SCAN+rVV10": 3.52}]}]}